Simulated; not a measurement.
{"formula": "TaCo2Cu", "space_group": "P4/mmm", "property": "plasma frequency and Fermi velocity", "method": {"name": "r²SCAN", "program": "The DFT code and BoltzTraP2 26.3.1", "known_error": "In our tests on 28 metals, its plasma frequencies missed the measured ones by 13% in the median and were mostly too high, most of all in the magnets Fe and FeSn, at 1.7 and 2.6 times the measured."}, "notes": ["BoltzTraP2 interpolated the bands from 1274 irreducible k-points. The sums over the Fermi surface are at 300 K, without spin–orbit coupling. The plasma frequency is Drude's, unscreened. All electrons are taken to have one mean free path λ, which isn't calculated. Correlations that make electrons heavier are left out.", "These are the figures of the magnetic order that is given, and can change much with that order.", "The remaining notes are on the crystal's structure and ground state.", "r²SCAN puts the magnetic metals Cr, Fe and Co too low in energy beside many of their compounds, so one that has been made can seem unstable, most of all where that element is among its competing phases."], "caution": "The crystal's structure or ground state is in some doubt; see the notes after the results.", "values": {"plasma_frequency_eV": 2.08, "rms_fermi_velocity_1e5_m_per_s": 4.16, "resistivity_times_mean_free_path_1e-16_ohm_m2": 51.9, "lowest_plasma_frequency_eV": 1.94, "highest_plasma_frequency_eV": 2.34, "resistivity_times_mean_free_path_along_best_axis_1e-16_ohm_m2": 40.9, "resistivity_times_mean_free_path_along_worst_axis_1e-16_ohm_m2": 60.0}, "structure": {"cell": {"a": 3.81, "c": 3.334}, "sites": [["Ta", "1a", 0, 0, 0], ["Co", "2e", 0, 0.5, 0.5], ["Cu", "1c", 0.5, 0.5, 0]], "relaxed_in": "r²SCAN", "starting_structure": "a calculated one from the Alexandria database"}, "ground_state": {"method": "r²SCAN", "program": "dft", "energy_above_hull_meV_per_atom": 92, "magnetic_order": "antiferromagnetic"}, "notes_on_the_results": {"notes": ["The plasma frequency is 1.94 eV in the ab plane and 2.34 along c, with a root mean square of 2.08. On their own k-mesh, these sums have 0.12 states per eV and atom at the Fermi level.", "The resistivity times λ is 60.0 × 10⁻¹⁶ Ω m² in the ab plane and 40.9 along c, with a harmonic mean of 51.9.", "The remaining notes are on the crystal's structure and ground state.", "Another structure of this formula, one built by analogy with a form of TaRh₂Cu, in space group Fm-3m, lies 58 meV per atom below the crystal.", "DFT often gives a metal weak moments that the real one lacks, so this one's may not be real."]}, "run_times": {"this_property": ["r²SCAN single point with band energies, 9 runs (8 atoms, 2,250 k-points, spin-polarised): from 27 s (bands at 84 k-points) to 40 s (bands at 425 k-points) on 16 vCPUs (AMD EPYC), summing to 5.3 min.", "BoltzTraP2, band interpolation and Boltzmann transport, 4 runs (8 atoms, 14 bands): from 4 s (84 irreducible k-points) to 19 s (1,274 irreducible k-points) on 4 vCPUs (AMD EPYC), summing to 36 s.", "Together these used 88 vCPU-minutes."]}}